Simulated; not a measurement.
{"formula": "CrZrNbO6", "space_group": "P4_2nm", "property": "a calculation that gave no result", "of": {"calculation": "a switching path"}, "method": {"name": "a switching path, for the crystal as relaxed in r²SCAN+U (U = 1 eV on Cr)", "program": "The DFT code for the ground state"}, "notes": ["The remaining notes are on the crystal's structure and ground state.", "In our tests on oxides, the gap in r²SCAN with a U missed measured ones by 0.5 eV on average, and was about as often too wide as too narrow.", "r²SCAN+U can choose the wrong magnetic order, or give one to a crystal that really has none."], "structure": {"cell": {"a": 4.724, "c": 9.301}, "sites": [["Cr", "2a", 0, 0, 0], ["Zr", "2a", 0, 0, 0.3303], ["Nb", "2a", 0, 0, 0.6655], ["O", "4c", 0.1875, 0.1875, 0.8337], ["O", "4c", 0.1989, 0.1989, 0.5098], ["O", "4c", 0.2002, 0.2002, 0.1609]], "relaxed_in": "r²SCAN+U (U = 1 eV on Cr)", "starting_structure": "a calculated one from the Alexandria database"}, "ground_state": {"method": "r²SCAN+U", "program": "dft", "energy_above_hull_meV_per_atom": 40, "magnetic_order": "antiferromagnetic"}, "notes_on_the_results": {"notes": ["The polarisation would be the change from a reference, a non-polar structure halfway to the reversed crystal, and each one that DFT was given couldn't be relaxed, or changed too far as it relaxed. The search found only far references, which take a large shear, or a shift of over 1.2 Å for some atom or 0.56 Å as a root mean square. A real crystal may well not switch by so long a route."]}, "run_times": {"this_calculation": ["The learned potential PET-OMat, screening of polarisation-switching paths (36 atoms, 2 paths): 43 s on 4 vCPUs (AMD EPYC).", "r²SCAN+U relaxation, 4 runs (36 atoms, spin-polarised): from 16 s (40 k-points, 2 steps) to 3.6 min (24 k-points, 29 steps) on 16 vCPUs, summing to 6.2 min.", "r²SCAN+U single point, 2 runs (36 atoms, spin-polarised): 91 s (84 k-points) and 3.0 min (90 k-points) on 16 vCPUs (Intel Xeon).", "Together these used 2.9 vCPU-hours."]}}